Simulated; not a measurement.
{"formula": "MoNiSi", "space_group": "Pnma", "property": "plasma frequency and Fermi velocity", "method": {"name": "r²SCAN", "program": "The DFT code and BoltzTraP2 26.3.1", "known_error": "In our tests on 28 metals, its plasma frequencies missed the measured ones by 13% in the median and were mostly too high, most of all in the magnets Fe and FeSn, at 1.7 and 2.6 times the measured."}, "notes": ["BoltzTraP2 interpolated the bands from 1512 irreducible k-points. The sums over the Fermi surface are at 300 K, without spin–orbit coupling. The plasma frequency is Drude's, unscreened. All electrons are taken to have one mean free path λ, which isn't calculated. Correlations that make electrons heavier are left out."], "structure": {"cell": {"a": 6.008, "b": 3.581, "c": 7.001}, "sites": [["Mo", "4c", 0.0214, 0.25, 0.17], ["Ni", "4c", 0.1512, 0.25, 0.5658], ["Si", "4c", 0.2779, 0.25, 0.8776]], "relaxed_in": "r²SCAN", "starting_structure": "a calculated one from the Open Quantum Materials Database"}, "values": {"plasma_frequency_eV": 2.08, "rms_fermi_velocity_1e5_m_per_s": 1.94, "resistivity_times_mean_free_path_1e-16_ohm_m2": 23.4, "lowest_plasma_frequency_eV": 1.62, "highest_plasma_frequency_eV": 2.37, "resistivity_times_mean_free_path_along_best_axis_1e-16_ohm_m2": 17.3, "resistivity_times_mean_free_path_along_worst_axis_1e-16_ohm_m2": 37.7}, "ground_state": {"method": "r²SCAN", "program": "dft", "energy_above_hull_meV_per_atom": 29, "magnetic_order": "none"}, "notes_on_the_results": {"notes": ["The plasma frequency is 2.37 eV along c, 2.18 along a and 1.62 along b, with a root mean square of 2.08. On their own k-mesh, these sums have 0.56 states per eV and atom at the Fermi level.", "The resistivity times λ is 17.3 × 10⁻¹⁶ Ω m² along c, 22.8 along a and 37.7 along b, with a harmonic mean of 23.4.", "The remaining notes are on the crystal's structure and ground state.", "The crystal lies 29 meV per atom above another structure of this formula, one from our own calculations in space group Cmcm."]}, "run_times": {"this_property": ["r²SCAN single point with band energies, 8 runs (12 atoms, 320 k-points): from 9 s (bands at 236 k-points) to 18 s (bands at 570 k-points) on 16 vCPUs (AMD EPYC), summing to 1.9 min.", "BoltzTraP2, band interpolation and Boltzmann transport, 4 runs (12 atoms, 8 bands): from 3 s (236 irreducible k-points) to 15 s (1,512 irreducible k-points) on 4 vCPUs (AMD EPYC), summing to 28 s.", "Together these used 32 vCPU-minutes."]}}